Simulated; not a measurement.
{"formula": "CrSb(PO4)2", "space_group": "P2_1/m", "property": "electronic permittivity and Born charges", "method": {"name": "HSE06 perturbation theory, with the ions held, on the structure from r²SCAN+U (U = 1 eV on Cr), in its magnetic order", "program": "dft", "known_error": "In our tests of HSE06 on 15 magnetic insulators, beside four in which it gave no value or didn't finish, the electronic permittivity was typically 6% from the measured one, and no crystal's mean error was much over 10%, except in two compounds of Eu, whose values were 20 and 51% too high."}, "notes": ["The indices and the reflectance, at normal incidence, hold well below the gap and above the vibrations, and the polarisability is by Clausius and Mossotti's relation. A single permittivity is a mean over directions, and the single index and the reflectance follow from the mean electronic permittivity. The principal indices are listed lowest first, and the birefringence is their spread.", "Tensors have x along a and y in the plane of a and b, and a Born tensor is that of the atom at its site's listed position, with a row for each direction of the field. An element's sites are numbered in the structure's order.", "The structure's stability wasn't tested in HSE06.", "The values leave out spin–orbit coupling.", "The remaining notes are on the crystal's structure and ground state.", "In our tests on oxides, the gap in r²SCAN with a U missed measured ones by 0.5 eV on average, and was about as often too wide as too narrow.", "r²SCAN+U can choose the wrong magnetic order, or give one to a crystal that really has none."], "values": {"electronic_permittivity": 3.43, "refractive_index": 1.85, "principal_refractive_indices": [1.777, 1.884, 1.892], "birefringence": 0.115, "reflectance_below_the_gap": 0.089, "electronic_polarisability_Å3_per_formula_unit": 16.2, "electronic_permittivity_tensor": [[3.25, 0, -0.17], [0, 3.58, 0], [-0.17, 0, 3.46]], "born_charges_e": [{"site": "Cr", "mean": 3.52, "tensor": [[3.52, 0, 0.15], [0, 3.92, 0], [-0.45, 0, 3.11]]}, {"site": "Sb", "mean": 4.55, "tensor": [[3.99, 0, -0.69], [0, 4.82, 0], [-0.45, 0, 4.83]]}, {"site": "P1", "mean": 3.85, "tensor": [[3.37, 0, -0.07], [0, 3.56, 0], [-0.14, 0, 4.63]]}, {"site": "P2", "mean": 3.87, "tensor": [[3.66, 0, -0.49], [0, 3.58, 0], [0.16, 0, 4.39]]}, {"site": "O1", "mean": -1.85, "tensor": [[-2.53, 0, -0.97], [0, -1.05, 0], [-1.31, 0, -1.97]]}, {"site": "O2", "mean": -1.94, "tensor": [[-2.7, 0, 0.95], [0, -1.43, 0], [1.08, 0, -1.69]]}, {"site": "O3", "mean": -1.94, "tensor": [[-0.9, 0, 0.36], [0, -1.07, 0], [0.4, 0, -3.85]]}, {"site": "O4", "mean": -1.85, "tensor": [[-1.31, 0, 0.57], [0, -1.04, 0], [0.55, 0, -3.21]]}, {"site": "O5", "mean": -2.1, "tensor": [[-1.81, 0.54, -0.52], [0.78, -2.95, -0.33], [-0.45, -0.35, -1.54]]}, {"site": "O6", "mean": -2.01, "tensor": [[-1.74, -0.18, 0.62], [-0.31, -2.7, -0.35], [0.52, -0.35, -1.58]]}]}, "structure": {"cell": {"a": 4.828, "b": 5.802, "c": 10.993, "beta": 100.65}, "sites": [["Cr", "2e", 0.0476, 0.25, 0.3037], ["Sb", "2e", 0.4941, 0.25, 0.7704], ["P", "2e", 0.5609, 0.25, 0.126], ["P", "2e", 0.8854, 0.25, 0.5706], ["O", "2e", 0.2082, 0.25, 0.6126], ["O", "2e", 0.2805, 0.25, 0.1702], ["O", "2e", 0.5434, 0.25, 0.9904], ["O", "2e", 0.8181, 0.25, 0.4305], ["O", "4f", 0.2469, 0.5461, 0.8062], ["O", "4f", 0.244, 0.537, 0.3744]], "relaxed_in": "r²SCAN+U (U = 1 eV on Cr)", "starting_structure": "a calculated one from the Materials Project"}, "ground_state": {"method": "r²SCAN+U", "program": "dft", "energy_above_hull_meV_per_atom": 83, "magnetic_order": "antiferromagnetic"}, "run_times": {"this_property": ["HSE06 single point (48 atoms, 12 k-points, spin-polarised): 88 s on 16 vCPUs (Intel Xeon).", "HSE06 DFPT permittivity and Born charges with their ground state (48 atoms, 12 k-points, further k-points of its own for the field's response, spin-polarised): 21 min on 32 vCPUs (Intel Xeon).", "Together these used 12 vCPU-hours."]}}